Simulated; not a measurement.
{"formula": "Fe2TeO6", "space_group": "P4_2/mnm", "property": "infrared spectrum", "method": {"name": "r²SCAN+U (U = 2.5 eV on Fe), from the harmonic vibrations at Γ and the Born charges, with those charges from Berry phases, and with the electronic permittivity in HSE06", "program": "dft", "known_error": "In our tests of r²SCAN on 200 measured infrared and Raman lines of 41 crystals, half of the frequencies were within 1.6% and nine in ten within 7%, soft ones worst, but no intensity was compared with a measurement; none of those tests was on a magnet."}, "notes": ["In our tests HSE06's electronic permittivity was 5% below the measured one in MnO, and 7 to 25% below PBEsol+U's in four oxides.", "By symmetry, the optical modes are 4A1g + 2B1g + 4B2g + 6Eg, seen in Raman spectra alone; 4A2u + 8Eu, seen in infrared spectra alone; and A1u + 2A2g + 5B1u + B2u, seen in neither.", "The lines are at their harmonic, transverse frequencies. Stability away from Γ wasn't calculated. Intensities are areas, averaged over directions and for a mole of the formula as it's written. A relative one has the largest as 100, and is null where symmetry forbids the line. Brackets give the direction of the field that is absorbed. Only the main shares of the kinetic energy are given. A line with no motion named may still stretch bonds.", "The values leave out spin–orbit coupling.", "The remaining notes are on the crystal's structure and ground state.", "In our tests on oxides, the gap in r²SCAN with a U missed measured ones by 0.5 eV on average, and was about as often too wide as too narrow.", "r²SCAN+U can choose the wrong magnetic order, or give one to a crystal that really has none."], "caution": "Some of these results are doubtful; see the notes after them.", "structure": {"cell": {"a": 4.618, "c": 9.125}, "sites": [["Fe", "4e", 0, 0, 0.3348], ["Te", "2a", 0, 0, 0], ["O", "4f", 0.2961, 0.2961, 0], ["O", "8j", 0.3077, 0.3077, 0.3396]], "relaxed_in": "r²SCAN+U (U = 2.5 eV on Fe)", "starting_structure": "a measured one from the Crystallography Open Database"}, "values": {"infrared_active_lines": 12, "strongest_line_cm-1": 612, "its_intensity_km_per_mol": 2389, "total_intensity_km_per_mol": 9149, "highest_polar_longitudinal_frequency_cm-1": 774, "lines": [{"frequency_cm-1": 118, "symmetry": "Eu (⊥ c)", "relative_intensity": 0, "raman_active": false, "kinetic_energy": "Te 61%, Fe 26%"}, {"frequency_cm-1": 126, "symmetry": "B1g", "relative_intensity": null, "raman_active": true, "kinetic_energy": "O 100%"}, {"frequency_cm-1": 144, "symmetry": "Eg", "relative_intensity": null, "raman_active": true, "kinetic_energy": "Fe 94%"}, {"frequency_cm-1": 171, "symmetry": "B1u", "relative_intensity": null, "raman_active": false, "kinetic_energy": "Fe 47%, Te 45%"}, {"frequency_cm-1": 188, "symmetry": "A2g", "relative_intensity": null, "raman_active": false, "kinetic_energy": "O 100%"}, {"frequency_cm-1": 233, "symmetry": "Eu (⊥ c)", "relative_intensity": 42, "raman_active": false, "kinetic_energy": "Fe 54%, O 35%"}, {"frequency_cm-1": 233, "symmetry": "Eg", "relative_intensity": null, "raman_active": true, "kinetic_energy": "Fe 90%"}, {"frequency_cm-1": 262, "symmetry": "B1u", "relative_intensity": null, "raman_active": false, "kinetic_energy": "Fe 41%, Te 36%, O 23%"}, {"frequency_cm-1": 268, "symmetry": "A1u", "relative_intensity": null, "raman_active": false, "kinetic_energy": "O 100%"}, {"frequency_cm-1": 269, "symmetry": "Eu (⊥ c)", "relative_intensity": 30, "raman_active": false, "kinetic_energy": "O 65%, Fe 34%"}, {"frequency_cm-1": 291, "symmetry": "Eg", "relative_intensity": null, "raman_active": true, "kinetic_energy": "O 91%"}, {"frequency_cm-1": 302, "symmetry": "Eu (⊥ c)", "relative_intensity": 21, "raman_active": false, "kinetic_energy": "O 46%, Te 39%, Fe 15%"}, {"frequency_cm-1": 307, "symmetry": "B2g", "relative_intensity": null, "raman_active": true, "kinetic_energy": "Fe 83%, O 17%"}, {"frequency_cm-1": 311, "symmetry": "A1g", "relative_intensity": null, "raman_active": true, "kinetic_energy": "Fe 100%"}, {"frequency_cm-1": 315, "symmetry": "A2u (∥ c)", "relative_intensity": 27, "raman_active": false, "kinetic_energy": "Fe 65%, Te 27%", "motion": "stretches Fe–O"}, {"frequency_cm-1": 331, "symmetry": "B2u", "relative_intensity": null, "raman_active": false, "kinetic_energy": "O 100%"}, {"frequency_cm-1": 343, "symmetry": "Eu (⊥ c)", "relative_intensity": 19, "raman_active": false, "kinetic_energy": "O 34%, Te 34%, Fe 32%"}, {"frequency_cm-1": 393, "symmetry": "B1g", "relative_intensity": null, "raman_active": true, "kinetic_energy": "O 100%"}, {"frequency_cm-1": 413, "symmetry": "A2g", "relative_intensity": null, "raman_active": false, "kinetic_energy": "O 100%"}, {"frequency_cm-1": 413, "symmetry": "Eg", "relative_intensity": null, "raman_active": true, "kinetic_energy": "O 96%", "motion": "stretches Fe–O"}, {"frequency_cm-1": 421, "symmetry": "A2u (∥ c)", "relative_intensity": 98, "raman_active": false, "kinetic_energy": "O 68%, Te 30%", "motion": "stretches Fe–O"}, {"frequency_cm-1": 455, "symmetry": "Eg", "relative_intensity": null, "raman_active": true, "kinetic_energy": "O 97%", "motion": "stretches Fe–O"}, {"frequency_cm-1": 478, "symmetry": "Eu (⊥ c)", "relative_intensity": 31, "raman_active": false, "kinetic_energy": "O 95%", "motion": "stretches Fe–O"}, {"frequency_cm-1": 513, "symmetry": "B1u", "relative_intensity": null, "raman_active": false, "kinetic_energy": "O 93%", "motion": "stretches Fe–O"}, {"frequency_cm-1": 544, "symmetry": "A2u (∥ c)", "relative_intensity": 6, "raman_active": false, "kinetic_energy": "O 98%", "motion": "stretches Fe–O"}, {"frequency_cm-1": 548, "symmetry": "A1g", "relative_intensity": null, "raman_active": true, "kinetic_energy": "O 100%", "motion": "stretches Fe–O"}, {"frequency_cm-1": 574, "symmetry": "B1u", "relative_intensity": null, "raman_active": false, "kinetic_energy": "O 88%", "motion": "stretches Fe–O"}, {"frequency_cm-1": 586, "symmetry": "Eg", "relative_intensity": null, "raman_active": true, "kinetic_energy": "O 100%", "motion": "stretches Te–O"}, {"frequency_cm-1": 596, "symmetry": "Eu (⊥ c)", "relative_intensity": 5, "raman_active": false, "kinetic_energy": "O 91%", "motion": "stretches Te–O"}, {"frequency_cm-1": 612, "symmetry": "Eu (⊥ c)", "relative_intensity": 100, "raman_active": false, "kinetic_energy": "O 93%", "motion": "stretches Te–O"}, {"frequency_cm-1": 621, "symmetry": "B2g", "relative_intensity": null, "raman_active": true, "kinetic_energy": "O 96%", "motion": "stretches Fe–O"}, {"frequency_cm-1": 627, "symmetry": "A1g", "relative_intensity": null, "raman_active": true, "kinetic_energy": "O 100%", "motion": "stretches Te–O and Fe–O"}, {"frequency_cm-1": 630, "symmetry": "B2g", "relative_intensity": null, "raman_active": true, "kinetic_energy": "O 87%", "motion": "stretches Fe–O and Te–O"}, {"frequency_cm-1": 718, "symmetry": "A2u (∥ c)", "relative_intensity": 4, "raman_active": false, "kinetic_energy": "O 97%", "motion": "stretches Fe–O and Te–O"}, {"frequency_cm-1": 731, "symmetry": "B1u", "relative_intensity": null, "raman_active": false, "kinetic_energy": "O 87%", "motion": "stretches Te–O"}, {"frequency_cm-1": 738, "symmetry": "A1g", "relative_intensity": null, "raman_active": true, "kinetic_energy": "O 100%", "motion": "stretches Te–O and Fe–O"}, {"frequency_cm-1": 762, "symmetry": "B2g", "relative_intensity": null, "raman_active": true, "kinetic_energy": "O 99%", "motion": "stretches Fe–O and Te–O"}]}, "measured": ["The measured highest Raman-active phonon that isn't an LO mode is 785 cm⁻¹, at 300 K, by Raman spectroscopy (Pal et al., arXiv:2107.06269, 2021).", "A measured frequency includes anharmonicity, which a harmonic one leaves out, and a mode that the measurement doesn't see can lie higher."], "ground_state": {"method": "r²SCAN+U", "program": "dft", "energy_above_hull_meV_per_atom": 0, "magnetic_order": "antiferromagnetic"}, "notes_on_the_results": {"notes": ["The second strongest line, at 421 cm⁻¹, is 98% as strong as the strongest, so a small error could make them change places.", "The Born charges, as means over directions and each element's atoms, are 4.07 for Fe, 5.81 for Te and −2.32 for O."]}, "run_times": {"this_property": ["r²SCAN+U finite-difference Γ-point phonons with their ground state (18 atoms, 72 k-points, spin-polarised): 5.4 min on 16 vCPUs (AMD EPYC).", "r²SCAN+U single point with Berry-phase polarisation, 13 runs (18 atoms, 196 k-points, spin-polarised): 42 s to 2.0 min each on 16 vCPUs (AMD EPYC), summing to 18 min.", "HSE06 single point (18 atoms, 32 k-points, spin-polarised): 88 s on 16 vCPUs (AMD EPYC).", "HSE06 DFPT permittivity and Born charges with their ground state (18 atoms, 32 k-points, spin-polarised): 6.4 min on 32 vCPUs (AMD EPYC).", "Together these used 10 vCPU-hours."]}}